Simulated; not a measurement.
{"formula": "BaCaCoF6", "space_group": "P-31c", "property": "band gap and magnetic moments under pressure", "method": {"name": "r²SCAN+U (U = 2.3 eV on Co), from cells of slightly less and more volume with the shape and atoms relaxed, at 0 K", "program": "dft", "known_error": "In our tests of r²SCAN on nine mostly stiff crystals without moments, the gap's dE/d ln V was on average 1.0 eV from the measured one and its dE/dP 7 meV per GPa, though a soft crystal's error per GPa can be many times that, and those tests say nothing of a magnet's slopes."}, "notes": ["The remaining notes are on the crystal's structure and ground state.", "In our tests on five chlorides and bromides, the gap in r²SCAN with a U was up to 1.5 eV too narrow. We have tested no fluoride, whose gap may be several eV too narrow.", "r²SCAN+U can choose the wrong magnetic order, or give one to a crystal that really has none."], "caution": "Some of these results are doubtful; see the notes after them.", "values": {"gap_slope_with_pressure_meV_per_GPa": -15.0, "gap_slope_with_log_volume_eV": 0.86, "least_direct_gap_slope_with_log_volume_eV": 0.75, "log_moment_slope_with_log_volume": -0.01, "hydrostatic_bulk_modulus_GPa": 57.6}, "structure": {"cell": {"a": 5.691, "c": 10.96}, "sites": [["Ba", "2b", 0, 0, 0], ["Ca", "2c", "1/3", "2/3", 0.25], ["Co", "2d", "2/3", "1/3", 0.25], ["F", "12i", 0.0252, 0.3758, 0.6456]], "relaxed_in": "r²SCAN+U (U = 2.3 eV on Co)", "starting_structure": "a calculated one from the Alexandria database"}, "ground_state": {"method": "r²SCAN+U", "program": "dft", "energy_above_hull_meV_per_atom": 75, "band_gap_eV": 4.08, "magnetic_order": "ferromagnetic", "kind_of_order_is_decided_in_this_method": false}, "notes_on_the_results": {"notes": ["With 2% less and more volume (steps of 0.02 in ln V), and the shape and atoms relaxed, in the same magnetic order, the pressure changes by +1.20 and −1.11 GPa, which is a bulk modulus of 57.6 GPa. Each 1% of volume changes a by 0.19% and c by 0.61%.", "The r²SCAN+U gap changes by −18 meV when squeezed and by +17 meV when stretched, so dE/d ln V is 0.86 eV and dE/dP is −15.0 meV per GPa.", "The least direct gap changes by −15 meV when squeezed and by +15 meV when stretched, so its dE/d ln V is 0.75 eV and its dE/dP is −13.0 meV per GPa.", "The integral of the spin density's size, which is 0.34 μB per atom, changes by +0.01% when squeezed and by −0.01% when stretched, so d ln m/d ln V is −0.01. The net moment doesn't change.", "A slope of under 1 eV in the volume is within the method's error, so even its sign is unsure.", "The remaining notes are on the crystal's structure and ground state.", "The magnetic order is undecided, since the lowest states are too close to rank with confidence."]}, "run_times": {"this_property": ["r²SCAN+U relaxation in a fixed cell, 7 runs (18 atoms, 196 k-points, spin-polarised): from 14 s (1 step) to 33 s (4 steps) on 16 vCPUs (AMD EPYC), summing to 2.6 min.", "r²SCAN+U single point with band energies, 3 runs (18 atoms, 196 k-points, bands at 31 k-points, spin-polarised): 21 to 25 s each on 16 vCPUs (AMD EPYC), summing to 70 s.", "Together these used 60 vCPU-minutes."]}}